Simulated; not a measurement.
{"formula": "Ta2PdS6", "space_group": "C2/m", "property": "Seebeck coefficient against doping and temperature", "of": {"carriers": "holes"}, "method": {"name": "Boltzmann equation at a constant relaxation time, on r²SCAN's bands with spin–orbit coupling and without rVV10", "program": "The DFT code and BoltzTraP2 26.3.1", "known_error": "In our tests on six undoped semimetals at 300 K, it had the wrong sign in four, and missed the measured coefficients by 9 to 177 μV/K. In later tests with the DFT code on ScAs and WSi₂, whose bands overlap by over 1 eV, it had the right signs, and missed their small coefficients by up to 7 μV/K. In our tests on 18 doped crystals with gaps under 1 eV in r²SCAN, it missed 76 measured coefficients by 24 μV/K in the median, and nine in ten by under 100. Our checks add no k-points between the lines that a note describes, so a value can occasionally be off by several times what they show, above all where many bands cross near an edge, as in a supercell."}, "notes": ["Each mass is that of one parabolic band with as many holes and the same conductivity or Seebeck coefficient. Those are of the holes alone, and count the undoped crystal's own among them.", "While one sign of carrier conducts, the coefficient depends on how the relaxation time changes with energy, and not on its length. The second set of values has scattering in proportion to the density of states, which in doped crystals missed measurements by more, nearly always falling short, and sometimes had the wrong sign. Among undoped semimetals it had the measured sign in CoSi, NbP, NbAs, TaAs and ScAs, but on r²SCAN's bands not in Fe₂VAl.", "Doping only moves the Fermi level in the static crystal's bands, which is crude at 10²¹ per cm³. Phonon drag and polarons are left out, and whether the crystal can be so doped or so heated isn't calculated."], "caution": "Some of these results are doubtful; see the notes after them.", "structure": {"cell": {"a": 11.893, "b": 3.278, "c": 9.992, "beta": 115.71}, "sites": [["Pd", "2a", 0, 0, 0], ["Ta", "4i", 0.3151, 0, 0.7059], ["S", "4i", 0.0128, 0, 0.241], ["S", "4i", 0.2172, 0, 0.1277], ["S", "4i", 0.3397, 0, 0.4592]], "relaxed_in": "r²SCAN+rVV10", "starting_structure": "a measured one from the Crystallography Open Database"}, "values": {"net_doping_per_cm3": [1e+18, 1e+19, 1e+20, 1e+21], "seebeck_coefficient_microvolt_per_K": {"300 K": [-20, -12, 55, 9], "600 K": [-8, -5, 31, 18], "900 K": [-7, -5, 16, 29]}, "seebeck_coefficient_with_scattering_by_density_of_states_microvolt_per_K": {"300 K": [58, 58, 54, 8], "600 K": [58, 59, 64, 7], "900 K": [53, 54, 58, 6]}, "seebeck_coefficient_by_axis_microvolt_per_K": {"best conducting": {"300 K": [-21, -13, 55, 12], "600 K": [-9, -5, 31, 20], "900 K": [-6, -4, 17, 29]}, "second": {"300 K": [-6, 2, 63, -14], "600 K": [10, 14, 45, -10], "900 K": [4, 6, 25, 13]}, "third": {"300 K": [-71, -65, -6, -2], "600 K": [-124, -122, -95, 120], "900 K": [-135, -134, -118, 239]}}, "conductivity_over_relaxation_time_1e18_per_ohm_m_s": {"300 K": [10, 9.9, 12, 56], "600 K": [18, 18, 19, 54], "900 K": [25, 25, 26, 51]}, "conductivity_over_relaxation_time_by_axis_1e18_per_ohm_m_s": {"best conducting": {"300 K": [26, 26, 32, 150], "600 K": [48, 48, 50, 150], "900 K": [67, 67, 68, 140]}, "second": {"300 K": [3.2, 3.2, 4.1, 16], "600 K": [5.9, 5.9, 6.4, 15], "900 K": [8.3, 8.3, 8.6, 15]}, "third": {"300 K": [0.44, 0.43, 0.41, 0.47], "600 K": [0.7, 0.68, 0.58, 0.6], "900 K": [0.95, 0.93, 0.81, 1.1]}}, "undoped_seebeck_coefficient_microvolt_per_K": {"300 K": -21, "600 K": -9, "900 K": -7}, "undoped_seebeck_coefficient_with_scattering_by_density_of_states_microvolt_per_K": {"300 K": 58, "600 K": 58, "900 K": 53}, "undoped_seebeck_coefficient_by_axis_microvolt_per_K": {"best conducting": {"300 K": -22, "600 K": -9, "900 K": -7}, "second": {"300 K": -7, "600 K": 10, "900 K": 4}, "third": {"300 K": -72, "600 K": -124, "900 K": -135}}, "undoped_conductivity_over_relaxation_time_1e18_per_ohm_m_s": {"300 K": 10, "600 K": 18, "900 K": 25}, "undoped_conductivity_over_relaxation_time_by_axis_1e18_per_ohm_m_s": {"best conducting": {"300 K": 26, "600 K": 48, "900 K": 67}, "second": {"300 K": 3.2, "600 K": 5.9, "900 K": 8.3}, "third": {"300 K": 0.44, "600 K": 0.7, "900 K": 0.95}}, "undoped_carriers_of_each_sign_per_cm3": {"300 K": 6e+19, "600 K": 1.2e+20, "900 K": 1.9e+20}, "fermi_level_below_the_valence_band_top_eV": {"300 K": [0.07, 0.07, 0.11, 0.44], "600 K": [0.09, 0.09, 0.12, 0.44], "900 K": [0.11, 0.11, 0.14, 0.42]}, "conductivity_mass_in_electron_masses": {"300 K": [0.28, 0.28, 0.29, 0.5], "600 K": [0.32, 0.32, 0.32, 0.52], "900 K": [0.36, 0.36, 0.37, 0.56]}, "seebeck_mass_in_electron_masses": {"300 K": [0.75, 0.75, 0.78, 0.31], "600 K": [0.72, 0.72, 0.71, 0.3], "900 K": [0.65, 0.65, 0.64, 0.35]}, "highest_power_factor_over_relaxation_time_1e10_W_per_m_K2_s": {"300 K": 6.4, "600 K": 10, "900 K": 10}, "doping_at_that_power_factor_per_cm3": {"300 K": 2e+20, "600 K": 4e+20, "900 K": 5e+20}, "seebeck_coefficient_at_that_power_factor_microvolt_per_K": {"300 K": 60, "600 K": 59, "900 K": 52}, "overlap_of_these_bands_eV": 0.05}, "ground_state": {"method": "r²SCAN+rVV10", "program": "dft", "energy_above_hull_meV_per_atom": 0, "magnetic_order": "none"}, "notes_on_the_results": {"notes": ["The undoped crystal's own electrons and holes change the coefficient by 10 μV/K or more up to 10²⁰ per cm³ at 300 K, up to 10²⁰ at 600 K and up to 10²⁰ at 900 K, and the second set's often at heavier doping and lower temperature too. Those values, of which some even have their sign reversed, hang on the overlap, and on giving electrons and holes the same relaxation time. r²SCAN can close a real gap. HSE06 gives these bands a gap of 0.32 eV.", "The bands have an overlap of 0.05 eV, against a gap or overlap of under 0.05 eV without spin–orbit coupling. A narrow gap or an overlap can change much with the method, and these results with it.", "Within 0.3 eV of their top, the valence bands have maxima at the zone-boundary point k = (0, 0, 0.5) (one valley). Here k is in the reciprocal axes of the conventional cell. Valleys with a barrier of under 15 meV between them count as one. Where two bands cross, the interpolation can make the crossing look like a valley.", "The sums count the calculated bands' states within 1.2 eV of the band edges, with BoltzTraP2's limit on the Fermi function's argument (fd._FD_XMAX) set to 60. For the second set, our script finds the mean squared velocity at each energy in bins of 0.005 meV, on up to eight randomly shifted k-meshes.", "BoltzTraP2 interpolated the bands from 1,739 k-points that symmetry leaves distinct, and misses further points near the edges by about 1 meV. The crystal's lattice planes lie up to 9.0 Å apart, so each k-point near a band edge was put on a line of 12 across the zone, at right angles to those planes. As a check, the sums were repeated with lines of half as many, and with a Fourier series that is smoother from one line to the next, and on a coarser mesh of the interpolated bands, each time with other random shifts. That changes the given tables of Seebeck coefficients and conductivities by 3% or less, with a coefficient's size taken as at least 86 μV/K and at most 500.", "If the real crystal has a gap, even HSE06 may leave it too narrow or closed, since the structure was relaxed without one, which can move the bonds that set it.", "The undoped values hang on the overlap, and the coefficient above all on the assumption that electrons and holes have the same relaxation time. At 300, 600 and 900 K the two sets disagree even in its sign, so the bands alone don't settle it.", "The values without an axis are for grains of all orientations side by side. In so low a symmetry the axes are the conductivity's principal ones, which are found anew at each doping and temperature. It can conduct under 5% as well along the third as it does at best, so the coefficient there is of little use, and a few carriers of the other sign can set it.", "The highest power factor is sought among the dopings of 10¹⁷ to 10²¹ per cm³ that give the coefficient the carriers' own sign, and leave the Fermi level within 0.5 eV of the overlap. At 300, 600 and 900 K its coefficient is under 100 μV/K in size, so the carriers' own conduction of heat would leave a poor thermoelectric.", "The remaining notes are on the crystal's structure and ground state.", "The ground state's bands, in r²SCAN+rVV10, touch or overlap only slightly, and that functional can close a real gap."]}, "run_times": {"this_property": ["r²SCAN single point (9 atoms, 54 k-points): 6 s on 4 vCPUs (AMD EPYC).", "r²SCAN single point (9 atoms, 525 k-points): 9 s on 16 vCPUs (AMD EPYC).", "r²SCAN single point with band energies, 3 runs (9 atoms, 288 k-points): from 7 s (bands at 63 k-points) to 29 s (bands at 1,215 k-points) on 16 vCPUs, summing to 50 s.", "r²SCAN single point with band energies (9 atoms, 288 k-points, bands at 25 k-points): 15 s on 4 vCPUs (AMD EPYC).", "r²SCAN+SOC single point with band energies, 9 runs (9 atoms, 400 k-points): from 24 s (bands at 64 k-points) to 1.8 min (bands at 232 k-points) on 16 vCPUs, summing to 9.9 min.", "BoltzTraP2, band interpolation and Boltzmann transport, 3 runs (9 atoms, 6 bands): from 1.8 min (1,262 irreducible k-points) to 2.6 min (1,739 irreducible k-points) on 16 vCPUs, summing to 6.2 min.", "BoltzTraP2, band interpolation and Boltzmann transport (9 atoms, 6 bands, 1,739 irreducible k-points): 52 s on 4 vCPUs (Intel Xeon).", "BoltzTraP2, band interpolation and search for valleys (9 atoms, 6 bands, 581 irreducible k-points): 20 s on 4 vCPUs (AMD EPYC).", "Together these used 4.7 vCPU-hours."]}}